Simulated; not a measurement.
{"formula": "ZnRuTeO6", "space_group": "P4_2nm", "property": "a calculation that gave no result", "of": {"calculation": "magnetocrystalline anisotropy", "settings": {"functional": "r2SCAN", "self-consistent": false}}, "method": {"name": "magnetocrystalline anisotropy, for the crystal as relaxed in r²SCAN", "program": "dft"}, "notes": ["The remaining notes are on the crystal's structure and ground state.", "The magnetic orders were compared without spin–orbit coupling, which is strong on Ru, and can change which is lowest.", "r²SCAN can choose the wrong magnetic order, or give one to a crystal that really has none."], "caution": "The crystal's structure or ground state is in some doubt; see the notes after the results.", "structure": {"cell": {"a": 4.601, "c": 9.289}, "sites": [["Zn", "2a", 0, 0, 0], ["Ru", "2a", 0, 0, 0.3343], ["Te", "2a", 0, 0, 0.6668], ["O", "4c", 0.1886, 0.1886, 0.4999], ["O", "4c", 0.198, 0.198, 0.8246], ["O", "4c", 0.2016, 0.2016, 0.168]], "relaxed_in": "r²SCAN", "starting_structure": "a calculated one from the Alexandria database"}, "ground_state": {"method": "r²SCAN", "program": "dft", "energy_above_hull_meV_per_atom": 0, "magnetic_order": "antiferromagnetic"}, "notes_on_the_results": {"notes": ["The anisotropy is not settled, since the spins' response to spin–orbit coupling could not be solved in second variation. Self-consistent runs, which don't need that response, weren't made.", "The remaining notes are on the crystal's structure and ground state.", "Without a U, the gap in r²SCAN of a compound with moments on an open d shell can be several times too narrow."]}, "run_times": {"this_calculation": ["r²SCAN single point with force-theorem magnetic anisotropy, stopped by an error (36 atoms, 32 k-points, spin-polarised): 2.3 min on 16 vCPUs (AMD EPYC).", "r²SCAN single point (36 atoms, 32 k-points, spin-polarised): 80 s on 4 vCPUs (AMD EPYC).", "pymatgen, Ewald sums of magnetic dipoles: 1 s on 4 vCPUs (AMD EPYC).", "Together these used 42 vCPU-minutes."]}}